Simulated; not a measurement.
{"formula": "CsC10", "space_group": "Im-3", "property": "refractive index and optical absorption", "method": {"name": "r²SCAN by independent particles, moved to HSE06's gap, without excitons, local fields, phonons or spin–orbit coupling", "program": "dft", "known_error": "In our tests on 54 crystals with direct gaps over 1.2 eV, it missed the refractive index measured below the gap by 3% on average, while Abbe numbers were about a quarter too high, and absorption near the edge was often only half the measured."}, "caution": "Some of these results are doubtful; see the notes after them.", "structure": {"cell": {"a": 11.861}, "sites": [["Cs", "12e", 0.2222, 0, 0.5], ["C", "24g", 0, 0.06, 0.2937], ["C", "48h", 0.0607, 0.2185, 0.1949], ["C", "48h", 0.0984, 0.1206, 0.2559]], "relaxed_in": "r²SCAN", "starting_structure": "a measured one from the Crystallography Open Database"}, "values": {"refractive_index_at_long_wavelengths": 3.53, "electronic_permittivity": 12.5, "refractive_index_at_589_nm": 3.16, "abbe_number": null, "onset_of_direct_absorption_at_1_per_μm_eV": 0.9, "onset_above_band_gap_eV": 0.0, "onset_of_direct_absorption_at_10_per_μm_eV": 0.94, "direct_absorption_at_589_nm_per_μm": 16, "efficiency_of_an_ideal_solar_cell_0.5_μm_thick_by_direct_absorption_percent": 22.6}, "ground_state": {"method": "r²SCAN", "program": "dft", "energy_above_hull_meV_per_atom": 249, "magnetic_order": "none"}, "notes_on_the_results": {"notes": ["Every transition is moved up by 0.11 eV, which makes the least direct gap 0.90 eV, as in HSE06. That is also its band gap, to within 0.02 eV.", "The transition across r²SCAN's least direct gap, at Γ, is weak: its Kane energy 2|p|²/m is 0.86 eV, as a mean over polarisations. Several states lie at each end, and the Kane energy is summed over those at one end. The first transition at that point whose mean Kane energy is 1 eV or more lies 1.04 eV higher. But absorption is strong just above that gap, so the transition across the least direct gap doesn't describe the edge.", "Up to 8 eV, the mean ε₂, smoothed by 0.1 eV, has peaks of 29 at 1.1 eV, 13 at 2.6 eV, 8.1 at 3.9 eV and 4.4 at 4.7 eV.", "Light of 589 nm lies above the direct gap, so the index there is the real part of a complex one, which we haven't tested and which can change fast with the wavelength. The index doesn't rise from 656 nm to 486, where it is 2.90 and 2.63, so it has no Abbe number.", "Sunlight (AM1.5G) offers 52.1 mA/cm² above the band gap of 0.89 eV, of which a film 500 nm thick on a mirror, with no reflection at its front, absorbs 40.8. With only the radiative loss of a perfect absorber with that gap, a film's efficiency would be 22.6%.", "The onsets share the error of HSE06's gap. In our tests on 27 semiconductors to which it gave under 1 eV, HSE06 missed the measured gap by 0.2 eV on average.", "The remaining notes are on the crystal's structure and ground state.", "At its size, the gap in r²SCAN is typically 20 to 40% too narrow, by our tests, and can be under half the real one."]}, "run_times": {"this_property": ["HSE06 single point with band energies (66 atoms, 3×3×3 k-mesh, bands at 4 k-points): 44 s on 32 vCPUs (AMD EPYC).", "r²SCAN single point with independent-particle optics (66 atoms, 4×4×4 k-mesh, 331 bands, k·p interpolation between the k-points): 41 s on 16 vCPUs (AMD EPYC).", "r²SCAN single point with independent-particle optics (66 atoms, 4×4×4 k-mesh, 1 k-point for the optics, 82 empty bands): 23 s on 16 vCPUs (AMD EPYC).", "Together these used 41 vCPU-minutes."]}}